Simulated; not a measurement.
{"what": "Modifying a surface, as before an etch: added HCl, on GaN(10-10), with one OH on each top Ga and one H on each top N", "coverage": "1 HCl molecule in the cell, which is 1.0 per nm², or 1/6 for each (1×1) cell of the unreconstructed face", "series": "The coverage changes, through 1, 2, 4, 6 and 8 in the cell.", "method": "Plane-wave PAW DFT in our DFT code, with a smooth cutoff centred on 570 eV, a Γ-centred 2×2 mesh, a dipole correction, and Gaussian smearing of 0.02 eV, extrapolated to zero. Slabs and gases were relaxed in r²SCAN+rVV10. RPBE, rev-vdW-DF2 and HSE06 are single points on the r²SCAN+rVV10 structures and lattice, and of those only rev-vdW-DF2 has dispersion. The cell keeps the untreated lattice, so a modified layer can be strained. Energies have no zero-point, thermal or spin–orbit terms, and none is a barrier. Each slab's energy had a search for lower electronic states, spin-polarised ones included (a lighter one in HSE06). Each gas is the lowest of a few shapes, in each functional's own lowest spin, which needn't be the measured ground state.", "starting_surface": "Ga₄₈H₂₄N₄₈O₁₂, over 98.6 Å². The slab was cut from the bulk crystal, with 4 bilayers and the same ending on its back. That and the lowest 2 bilayers are held. The best arrangements from annealing with the learned potential PET-MAD-S were at most 0.01 eV lower in DFT.", "search": "Basin hopping with short anneals, on the learned potentials PET-MAD-XS and PET-MAD-S (1.6), which have no spin, tried 4,368 structures, with the added atoms on the surface, in its bonds and beneath it. The lowest structures at a neighbouring coverage (after a further search) and with other added elements were also tried here, first on a learned potential. The structure shown was missed by this coverage's own search, and found by a further search from a neighbouring coverage's lowest. The surface's own atoms could move, but none was added or lost. A structure didn't count if a molecule had come off (but for a hydride that hydrogen bonds hold), if two like added atoms had bonded, if one lay among the held atoms, or if it stood over 6 Å above the starting top. DFT calculated 18 of them and relaxed 12, with PET-MAD-S choosing the optimiser's steps. The lowest in this cell needn't be the real surface's form, nor one that it can reach.", "known_errors": "This surface's values haven't been checked against measurements. On elemental metals, r²SCAN+rVV10 overbound 14 measured adatoms by a mean 12% of their bonds (0.41 eV), and RPBE erred by 5%. Against nine measured enthalpies of reactions among main-group gases, the bare electronic energies were off by a mean 2% (0.16 eV) in r²SCAN+rVV10, 8% in RPBE, 5% in rev-vdW-DF2 and 2% in HSE06. Against four of tungsten's fluorides, which also lack spin–orbit coupling, r²SCAN+rVV10 overbound by a mean 7% (0.9 eV). Removal energies haven't been checked against measurements, and aren't etch rates. They can jump by several eV between coverages, with how well the hole heals. Of about 1,600 whose remaining atoms another calculation also reached, a fifth were over 10% lower with the rest in its lowest known form. RPBE's removal energies can be far below the others'. In one test each on Si, TiN and HfO₂, relaxing the slabs in RPBE at its own volume raised them by 1, 5 and 19% (up to 0.65 eV), which closed under a fifth of that difference. A second search, twice as hard and from another seed, ended over 0.05 eV a cell above or below the first in 3 of 78 plain overlayers, and in 33 of 76 rebuilt layers. Those 33 differed by a median 3% of the mean reaction energy (0.04 eV), and four by over 10%. On the same structures and one k-point, VASP differed from our DFT code by a mean 0.7% in both 173 reaction energies (0.01 eV) and 100 removal energies (0.03 eV). Lower structures can still have been missed. A rebuilt layer's shift of levels depends on the structure that its search ended in, which all the methods share. In 76 such layers a second search moved it by a mean 22% (0.24 eV) in r²SCAN+rVV10, and by up to 2 eV, with a change of sign. It moved 78 plain overlayers' shifts by a mean 4%, and seven of those by 0.05 to 0.5 eV.", "lowest_structure_in_r²SCAN+rVV10": "Back bonds broken in the cell: 5 (5 of them to the starting surface's bridging OH, NHₓ or F). Added atoms that lie beneath a neighbour, other than H on N, O or a halogen: 0. Still whole: 0 of the 1 HCl. New bonds among the surface's own atoms: 1 Ga–N. Formed, and still on the surface: 1 NH₃ (1 bonded to an atom of the surface).", "reaction_energies_eV (negative is downhill)": [{"reaction": "HCl(g) → HCl(surface, split or whole)", "mean_from_the_starting_surface": {"r²SCAN+rVV10": -1.57, "RPBE": -0.98, "rev-vdW-DF2": -1.43, "HSE06": -1.21}, "methods_on_its_sign": "they agree"}], "taking_off_an_atom": {"about": "The energy to take one atom of the surface into the gas, alone or with ligands from within 5 Å. PET-MAD-S ranked up to 12 unlike atoms that have enough within that reach, mostly with only their own and the nearest others, and DFT relaxed what the easiest of those left behind. That had no further search, so each value is an upper bound on its reaction's energy in this cell. A lone atom was taken from a modified site. Bonds and moves are net changes, since a like atom can drop into the hole. Only these products were tried.", "from_this_surface": [{"leaves_as": "NH₃(g)", "its_unpaired_electrons_in_r²SCAN+rVV10": 0, "energy_eV": {"r²SCAN+rVV10": 0.81, "RPBE": 0.16, "rev-vdW-DF2": 0.73, "HSE06": 0.52}, "methods_on_the_sign": "they agree", "bonds_cut": {"Ga–N": 1}, "net_bonds_gained_by_the_rest": {"Ga–Cl": 1}, "its_ligands": "It had 3 of its 3 ligands already.", "atoms_tried": 6, "largest_move_of_the_rest_Å": 3.07, "with_the_rest_in_its_lowest_known_form": {"about": "Another calculation reached a lower structure of the remaining atoms, by taking NH₃ off the surface with added HCl (1 in the cell), in another structure of that surface. Getting there from this one may take several hops, which weren't calculated.", "energy_eV": {"r²SCAN+rVV10": 0.58, "RPBE": -0.03, "rev-vdW-DF2": 0.51, "HSE06": 0.29}}}]}, "the_modified_layer": {"about": "All in r²SCAN+rVV10, as means over each group. For the surface's own atoms, two numbers are the values before and after the modification. Bonds are judged by distance. A back bond joins two of the starting surface's atoms, other than H and terminal groups, and counts as broken once it's 25% longer or another atom has gone into it. ICOHP (more negative for a stronger covalent bond, and not a bond energy) and the bond order ICOBI come from our DFT code's own, still provisional projection, and compare only between bonds of the same elements. Bader's charges are left out where their basins are in doubt. Löwdin's depend on the projection, and show only trends. The starting surface already has atoms like the added ones, so which count as added, here and in the structure, goes only by matching their places, and differs from the net change. That also counts any contact that has only slipped across our limit for a bond, with hardly a move.", "added_atoms": [{"atoms": "1 Cl, held by hydrogen bonds alone", "Bader_charge_e": -0.78, "Löwdin_charge_e": -0.6}, {"atoms": "1 H, bonded to 1 N", "height_over_those_Å": 0.32, "Bader_charge_e": 0.44, "Löwdin_charge_e": 0.36, "H–N": {"length_Å": 1.019, "ICOHP_eV": -8.79, "ICOBI": 0.85}}], "net_change_in_the_count_of_H_atoms, by_their_bonds_to_atoms_other_than_H": {"H on N": 3, "H on O": -2}, "lowest_and_highest_added_atom_over_the_starting_top_Å": [0.03, 0.42], "mean_distance_to_the_nearest_like_added_atom_Å": {"Cl": 10.35, "H": 10.35}, "the_surface's_atoms": [{"atoms": "1 lifted N, bonded to 1 H of the added atoms", "rise_Å": 1.94, "Bader_charge_e": [-1.51, -1.24], "change_of_Löwdin_charge_e": 0.15, "back_bonds_an_atom": {"before": 3.0, "kept": 1.0, "broken": 2.0}, "kept_back_bonds": {"to": "Ga", "length_Å": [1.951, 1.965], "ICOHP_eV": [-5.51, -5.19], "ICOBI": [0.628, 0.602]}}], "broken_back_bonds_in_the_cell": 5, "held_by_hydrogen_bonds_alone": {"Cl⁻": 1}}, "levels_eV": {"about": "The edges are the highest filled and lowest empty levels on the mesh, from the vacuum over the top face. The whole slab's are often states of its untreated back, so the upper half's take only levels with a third or more of their weight above about the starting slab's middle, and can jump by 1 eV or more as a level crosses that share. They are a thin slab's, which may be surface states, and aren't the bulk's ionisation energy or electron affinity.", "edges": {"r²SCAN+rVV10": {"before": {"whole_slab": [-6.52, -3.6], "upper_half": [-6.52, -3.6]}, "after": {"whole_slab": [-6.97, -4.29], "upper_half": [-6.97, -4.29]}}, "HSE06": {"before": {"whole_slab": [-7.1, -3.27], "upper_half": [-7.1, -3.27]}, "after": {"whole_slab": [-7.64, -3.98], "upper_half": [-7.64, -3.98]}}}, "rise_of_the_vacuum_level_over_the_held_atoms'_potential": {"r²SCAN+rVV10": 0.67, "RPBE": 0.66, "rev-vdW-DF2": 0.65, "HSE06": 0.69}}, "other_structures": {"others_that_r²SCAN+rVV10_relaxed_to_within_0.01_to_0.2_eV_a_cell": 1, "some_with_other_sites_or_bonds (which needn't be the next lowest)": [{"r²SCAN+rVV10_energy_above_this_one_eV_a_cell": 0.05, "added_atoms": "1 Cl bonded to 1 Ga; 1 H bonded to 1 N. Broken bonds of the surface's own: 6. New ones: 1."}, {"r²SCAN+rVV10_energy_above_this_one_eV_a_cell": 0.28, "added_atoms": "1 Cl bonded to 1 Ga; 1 H bonded to 1 O. Broken bonds of the surface's own: 0."}, {"r²SCAN+rVV10_energy_above_this_one_eV_a_cell": 0.6, "added_atoms": "1 Cl held by hydrogen bonds alone; 1 H bonded to 1 O. Broken bonds of the surface's own: 0."}]}, "structure": {"about": "Relaxed in r²SCAN+rVV10, in Cartesian Å, and without its 90 deepest atoms.", "cell": [[10.845, 0.0, 0.0], [-4.937, 9.095, 0.0], [0.0, 0.0, 33.0]], "added": ["Cl 2.99 1.39 15.94", "H 0.56 7.95 15.55"], "others": ["H -1.91 7.74 15.80", "H 4.92 0.41 15.67", "H 0.88 2.23 15.58", "H 3.26 3.56 15.51", "H 6.59 0.13 15.51", "H -2.64 6.33 15.50", "H 9.11 1.21 15.50", "H 5.33 5.05 15.43", "N 0.71 8.91 15.23", "N -1.90 6.95 15.16", "O 3.34 4.46 15.15", "O 0.04 2.33 15.09", "O 8.37 0.79 15.04", "O 6.16 5.36 15.02", "H -0.89 5.07 14.25", "H 4.62 8.06 14.25", "H 1.64 0.48 14.25", "H 7.08 3.55 14.23", "Ga -2.30 7.53 13.43", "Ga 0.17 2.98 13.41", "Ga 2.97 4.55 13.40", "Ga 5.77 6.01 13.38", "Ga 8.24 1.48 13.36", "N 4.82 7.72 13.30", "N -0.73 4.72 13.30", "Ga 5.42 0.01 13.29", "N 7.29 3.19 13.29", "N 1.72 0.16 13.27", "O 2.05 6.23 13.14", "O 4.55 1.66 13.07", "N 1.87 3.23 12.49", "N -0.60 7.78 12.44", "Ga 10.84 0.01 12.44", "N -3.39 6.25 12.43", "Ga 2.78 1.53 12.43", "Ga -2.47 4.56 12.43", "N 7.12 0.18 12.42", "N 9.91 1.71 12.41", "Ga 0.31 6.07 12.41", "N 4.64 4.74 12.40", "Ga 3.12 7.59 12.39", "Ga 5.59 3.07 12.38"]}, "run_times": ["r²SCAN+rVV10 relaxation of the starting surface in our DFT code, with other functionals' single points (132 atoms): 1,837 s on 16 vCPUs (Intel Xeon).", "r²SCAN+rVV10 relaxations of a gas in our DFT code, with other functionals' single points, 2 runs (2 to 4 atoms): 56 to 291 s each on 8 vCPUs (AMD EPYC).", "relaxations with the treatment undone, on the learned potential PET-MAD-S (1.6): 42 s on 16 vCPUs (AMD EPYC 9755).", "HSE06 single points in our DFT code, from r²SCAN+rVV10's states, 2 runs (132 to 134 atoms): 40 to 75 s each on one H100.", "basin hopping on the learned potentials PET-MAD-XS and PET-MAD-S (1.6), 4 runs (134 atoms): 1,554 to 1,974 s each on 16 vCPUs (AMD EPYC).", "r²SCAN+rVV10 relaxations of a coverage's candidates in our DFT code, with other functionals' single points, 3 runs (134 atoms): 728 to 4,166 s each on 16 vCPUs (Intel Xeon).", "relaxations with a learned potential, and not DFT, 4 runs (134 atoms): 1 to 3 s each on one shared H100.", "r²SCAN+rVV10 relaxations of the surfaces that products leave behind, in our DFT code, with other functionals' single points (130 atoms): 862 s on 16 vCPUs (Intel Xeon)."]}